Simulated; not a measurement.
{"formula": "CaAg", "space_group": "Cmcm", "property": "optical response and colour of a metal", "method": {"name": "r²SCAN", "program": "dft", "known_error": "In our tests on 21 metals, its reflectance near 633 nm missed the measured one by 4 percentage points in the median, but by 19 to 28 in copper, TiN and AuAl₂, and in an earlier test by 38 in VN."}, "notes": ["The spectrum is that of independent particles, without local fields or spin–orbit coupling. The free electrons' damping isn't calculated, but taken as 0.1 eV. The transitions between bands are smeared by 0.1 eV, and their lifetimes, which would smooth peaks and dips, are left out.", "A reflectance is a flat surface's at normal incidence, and the colour is that of its mirror reflection in daylight. They and ε are means over polarisations. The film is free-standing and has that mean ε, and the sunlight is AM1.5G. The sphere is far smaller than the wavelength, and a value for a range is a mean over photon energy. The dip is the lowest clear local minimum from 390 to 750 nm, and its place is only rough.", "r²SCAN puts the filled d bands of Ag too high, so any transitions from them begin too low, in a true metal by some tenths of an eV.", "The lowest plasmon is taken as the first energy at which ε₁ rises through zero with an ε₂ under 2, or under 5 if that zero is sharp. The strongest peak of energy loss can lie far higher."], "values": {"unscreened_plasma_energy_of_free_electrons_eV": 5.05, "least_unscreened_plasma_energy_over_polarisations_eV": 4.45, "polarisation_of_plasmon_and_onset": "along c", "lowest_plasmon_eV": 4.05, "interband_onset_eV": null, "width_of_clear_window_above_plasmon_eV": 0.0, "reflectance_percent": {"450 nm": 67, "550 nm": 70, "633 nm": 71, "650 nm": 71}, "permittivity_at_633_nm": {"ε1": -11, "ε2": 9.5}, "dip_in_reflectance": {"wavelength_nm": 740, "reflectance_percent": 67}, "interband_ε2": {"0.5 eV": 37, "0.75 eV": 46, "1 eV": 24, "1.25 eV": 16, "1.5 eV": 13, "2 eV": 8.6, "3 eV": 2.8, "5 eV": 2.6}, "plasmonic_quality_−ε1/ε2_at_633_nm": 1.2, "colour_CIELAB": {"L*": 87, "a*": 0, "b*": 1, "C*": 1}, "sunlight_absorbed_by_an_opaque_piece_percent": 28, "daylight_through_a_10_nm_film_percent": 43, "width_of_hyperbolic_range_eV": 0.0, "absorption_of_a_small_sphere_in_water_um2_per_um3": {"400 to 700 nm": 42, "700 to 1350 nm": 5.8}, "mean_interband_ε2_from_800_to_2500_nm": 27}, "structure": {"cell": {"a": 4.102, "b": 11.287, "c": 4.63}, "sites": [["Ca", "4c", 0, 0.1416, 0.25], ["Ag", "4c", 0, 0.4267, 0.25]], "relaxed_in": "r²SCAN", "starting_structure": "a measured one from the Crystallography Open Database"}, "ground_state": {"method": "r²SCAN", "program": "dft", "energy_above_hull_meV_per_atom": 0, "magnetic_order": "none"}, "notes_on_the_results": {"notes": ["The free electrons' plasma energy is 5.05 eV (4.5 along a, 4.6 along b and 6.0 along c). The plasmon is given for light polarised along c, where the crystal conducts best. With the transitions between bands, the lowest plasmon lies at 4.05 eV, where that polarisation's ε₁ rises through zero and ε₂, with the free electrons' part, is 1.9. By axis, the lowest plasmons are: 4.06 eV along a, 4.37 eV along b and 4.05 eV along c.", "Up to 8 eV, the mean ε₂ of the transitions between bands has local peaks of 46 at 0.7 eV and 3.6 at 5.9 eV. For light polarised along c, the ε₂ of the transitions between bands is already over 1 at 0.3 eV, the lowest energy that is looked at, so no onset is given. It is over 1 at the plasmon, so no clear window, in which it would stay under 1, opens there.", "At 633 nm, depending on the polarisation, it reflects 69% along a, 73% along b and 72% along c, a contrast of 4 points.", "Between 0.5 and 5 eV, a small sphere of it in water absorbs with its most prominent peak at 3.31 eV, where its cross-section for each volume is 157 μm² per μm³ and ε is −3.1 + 2.0i for the polarisation that absorbs most. The sphere's plasmon needs ε₁ near −3.5 and a small ε₂.", "From 5.73 eV to 6.31 eV, ε₁ is negative for one polarisation and positive for another, and that is the widest of several such stretches. But to count as hyperbolic it has to be larger in size than ε₂ in both, and no such range is 0.05 eV wide. Within that stretch it comes nearest at 6.00 eV, where ε is 1.3 + 4.4i along a, −0.94 + 3.2i along b and 0.18 + 3.0i along c."]}, "run_times": {"this_property": ["r²SCAN single point with independent-particle optics (4 atoms, 576 k-points, 40 empty bands): 3.0 min on 4 vCPUs (AMD EPYC)."]}}